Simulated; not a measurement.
{"formula": "Y2S3", "space_group": "R-3c", "property": "band gap", "method": {"name": "HSE06, without phonons or spin–orbit coupling, but for the values that name the coupling", "program": "dft", "known_error": "In our tests on 150 semiconductors to which it gave 1 to 4 eV, HSE06 missed the measured gap by 0.3 eV on average, and was up to about 1 eV too narrow in ionic ones."}, "notes": ["HSE06's band edges were sought on its k-mesh, at points where the ground state's bands lie at or near their edges, and where its own levels pointed to a narrower gap. So a place that symmetry doesn't fix is usually taken from those bands, and is only rough.", "Coordinates of k are in the reciprocal axes of the conventional cell."], "caution": "The crystal's structure or ground state is in some doubt; see the notes after the results.", "structure": {"cell": {"a": 6.875, "c": 18.439}, "sites": [["Y", "12c", 0, 0, 0.1493], ["S", "18e", 0.3013, 0, 0.25]], "relaxed_in": "r²SCAN+rVV10", "starting_structure": "a calculated one from the Alexandria database"}, "values": {"band_gap_eV": 3.43, "gap_type": "indirect", "valence_top_at": "Γ", "conduction_bottom_at": "near k = (0.29, 0.29, 0)", "least_direct_gap_eV": 3.69, "least_direct_gap_at": "near k = (0.33, 0.28, 0.06)", "band_gap_with_spin_orbit_eV": 3.41}, "measured": ["Measured on Y2S3 (monoclinic, P21/m): band gap 2.58 eV."], "ground_state": {"method": "r²SCAN+rVV10", "program": "dft", "energy_above_hull_meV_per_atom": 31, "band_gap_eV": 2.82, "magnetic_order": "none"}, "notes_on_the_results": {"notes": ["The gap with spin–orbit coupling is HSE06's, less the 0.02 eV that the coupling takes from the gap in r²SCAN on this structure.", "The remaining notes are on the crystal's structure and ground state.", "The crystal lies 31 meV per atom above another structure of this formula, one from the Materials Project in space group Pnma.", "Another structure of this formula, a measured one (COD 4030479) in space group P2_1/m, lies 21 meV per atom below the crystal."]}, "run_times": {"this_property": ["HSE06 single point with band energies (10 atoms, 50 k-points, bands at 5 k-points): 26 s on 16 vCPUs (Intel Xeon).", "r²SCAN single point, 2 runs (10 atoms): 8 s (50 k-points) and 15 s (196 k-points) on 4 vCPUs (Intel Xeon).", "r²SCAN single point with band energies, 2 runs (10 atoms, 50 k-points): 12 s (bands at 26 k-points) and 13 s (bands at 33 k-points) on 4 vCPUs (Intel Xeon).", "r²SCAN+SOC single point with band energies (10 atoms, 50 k-points, with a search for the band edges over many further k-points): 9 s on 16 vCPUs (Intel Xeon).", "Together these used 13 vCPU-minutes.", "Of these, the runs added for a study of the band edges with spin–orbit coupling (methods run: r²SCAN, r²SCAN+SOC) used 5.6 vCPU-minutes.", "A calculation may also rest on runs that weren't added for it."]}}